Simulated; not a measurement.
{"formula": "FeRhNbO6", "space_group": "P4_2nm", "property": "piezoelectric response", "method": {"name": "PBEsol+U (U = 3.5 eV on Fe and 3.5 eV on Rh), from the Berry phases and stresses of strained cells, the Born charges and the vibrations at Γ, at 0 K, in its magnetic order", "program": "dft", "known_error": "In our tests of r²SCAN on three crystals like wurtzite, d₃₃ was 2 to 20% from the measured one, and a soft crystal's coefficients, or those whose electrons' and atoms' parts largely cancel, can be much further off; none of those tests was on a magnet or was in PBEsol+U."}, "notes": ["The coefficients are the independent ones of one domain, in Voigt's notation, with x along a and y in the plane of a and b. e is for a held strain, and d for a free crystal. Both change sign in the inverted crystal.", "The remaining notes are on the crystal's structure and ground state.", "r²SCAN+U can choose the wrong magnetic order, or give one to a crystal that really has none."], "caution": "Some of these results are doubtful; see the notes after them.", "values": {"largest_longitudinal_e_C_per_m2": 1.27, "largest_longitudinal_d_pC_per_N": 5.5, "largest_shear_d_pC_per_N": 12.4, "size_of_hydrostatic_d_pC_per_N": 3.8, "largest_longitudinal_g_mV_m_per_N": 10.9, "largest_thickness_coupling_k2_percent": 1.0, "largest_shear_thickness_coupling_k2_percent": 2.3, "largest_clamped_film_e31f_C_per_m2": 1.11, "largest_harvesting_figure_GPa": 2.4, "e_C_per_m2": {"e15": 1.03, "e31": 0.91, "e33": 0.55}, "d_pC_per_N": {"d15": 12.4, "d31": 2.1, "d33": -0.4}, "elastic_constants_GPa": {"C11": 265, "C12": 204, "C13": 169, "C33": 365, "C44": 83.1, "C66": 193}}, "structure": {"cell": {"a": 4.637, "c": 9.157}, "sites": [["Fe", "2a", 0, 0, 0], ["Rh", "2a", 0, 0, 0.3327], ["Nb", "2a", 0, 0, 0.6627], ["O", "4c", 0.1971, 0.1971, 0.1688], ["O", "4c", 0.1974, 0.1974, 0.502], ["O", "4c", 0.201, 0.201, 0.8291]], "relaxed_in": "r²SCAN+U (U = 2.5 eV on Fe)", "starting_structure": "a calculated one from the Alexandria database"}, "ground_state": {"method": "r²SCAN+U", "program": "dft", "energy_above_hull_meV_per_atom": 88, "magnetic_order": "antiferromagnetic", "kind_of_order_is_decided_in_this_method": false}, "notes_on_the_results": {"notes": ["Those differ slightly, which adds to the error of any difference between the runs, and can by itself fail a check.", "In r²SCAN+U the gap is under 0.3 eV, so the crystal was relaxed again in PBEsol+U, with a U of 3.5 eV on Fe and 3.5 eV on Rh. These results are for that crystal, and the structure that is given is the one from which it began. The new cell is 0.7% smaller, and its gap on the k-mesh is 0.20 eV. Part of any difference from a crystal whose values are in another functional is then the functional's.", "The longitudinal e is largest in size along any direction 50° from c, at +1.27 C/m². Of that, +0.38 comes from the electrons with the atoms held, and +0.89 from the atoms' shifts, to which the vibration at 209 cm⁻¹ (57% Nb, 24% O and 16% Rh, by kinetic energy) gives +0.51.", "A plate's most nearly longitudinal thickness vibration has a coupling k² of up to 1.0%, with the plate's normal along (x, y, z) = (0.80, 0.00, 0.60). Along it, the static permittivity with the cell held is 55.7, and the stiffness against stretching is 310 GPa. A shear thickness vibration's k² is up to 2.3%, with the normal along any direction normal to c. Its motion is along (x, y, z) = (0.00, 0.00, 1.00) if the normal lies along x, with an e of 1.03 C/m² in size and a stiffness at zero field of 83.1 GPa. The static permittivity along that normal is 60.0.", "In a film that its substrate holds in the plane, the transverse coefficient e₃₁,f, which is the charge on its faces for a stretch in the plane, is up to 1.11 C/m² in size, with the film's normal along (x, y, z) = (0.87, 0.00, 0.50). With that normal, e₃₁,f is −1.11 C/m² for a stretch along (x, y, z) = (−0.50, 0.00, 0.87), against −0.20 for one across that. Of the −1.11, −0.23 comes from the electrons with the atoms held, and −0.88 from the atoms' shifts, to which the vibration at 188 cm⁻¹ (52% Nb, 31% O and 13% Rh, by kinetic energy) gives −0.69. The harvesting figure e₃₁,f²/ε is up to 2.4 GPa, with the normal along (x, y, z) = (0.86, 0.00, 0.51), where e₃₁,f is 1.10 C/m² in size and the film's relative permittivity is 57.5.", "In size, the largest longitudinal d is 5.5 pC/N, along any direction 55° from c. The largest voltage coefficient g of a plate with electrodes on its faces, which is d over the free crystal's permittivity, both along its normal, is 10.9 mV m/N, along any direction 53° from c. The largest shear coefficient of any cut is 12.4 pC/N in size, with the field along any direction normal to c, and the shear in a plane that contains the field. The hydrostatic coefficient, which is the polarisation that an equal pressure on all sides gives, is 3.8 pC/N in size. For a field along the polar axis, in whichever sense gives the larger result, the least of the three principal strain coefficients is −0.4 pC/N. That is no further from zero than its error of 0.8 pC/N, so its sign isn't settled.", "The remaining notes are on the crystal's structure and ground state.", "The magnetic order is undecided, since the lowest states are too close to rank with confidence.", "The crystal has moments on Rh, which has no U, and in our tests on such compounds so narrow a gap in r²SCAN+U was typically a seventh of HSE06's.", "The ground state leaves out spin–orbit coupling, which is strong on Rh, and can change or remove the moments, and with them the order and any gap."]}, "run_times": {"this_property": ["PBEsol+U single point, 4 runs (36 atoms, 32 k-points, spin-polarised): 38 to 87 s each on 4 vCPUs (Intel Xeon), summing to 3.8 min.", "PBEsol+U single point, 2 runs (36 atoms, spin-polarised): 29 s (100 k-points) and 38 s (128 k-points) on 16 vCPUs (Intel Xeon).", "PBEsol+U search for the lowest filling of the orbitals (36 atoms, 9 k-points, spin-polarised, light settings): 3.8 min on 4 vCPUs (Intel Xeon).", "PBEsol+U relaxation (36 atoms, 75 k-points, spin-polarised, 6 steps): 40 s on 16 vCPUs (Intel Xeon).", "PBEsol+U single point with band energies, 2 runs (36 atoms, 100 k-points, spin-polarised): 25 s (bands at 16 k-points) and 71 s (bands at 35 k-points) on 16 vCPUs (Intel Xeon).", "PBEsol+U DFPT Γ-point phonons, permittivity and Born charges with their ground state (36 atoms, 100 k-points, further k-points of its own for the field's response, spin-polarised): 19 min on 16 vCPUs (Intel Xeon).", "PBEsol+U single point with Berry-phase polarisation, 4 runs (36 atoms, 7×7×7 k-mesh, spin-polarised): 71 s to 2.9 min each on 16 vCPUs (Intel Xeon), summing to 7.8 min.", "PBEsol+U single point with Berry-phase polarisation (36 atoms, 7×7×7 k-mesh, spin-polarised): 7.9 min on 32 vCPUs (Intel Xeon).", "Together these used 13 vCPU-hours."]}}